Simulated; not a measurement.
{"formula": "Y2Fe5B4", "space_group": "Fmmm", "property": "magnetic ground state among collinear orders", "method": {"name": "r²SCAN", "program": "dft", "known_error": "On metals of V to Ni other than oxides and halides in our tests, it told rightly whether a magnet has a net moment or is an antiferromagnet in 82 of 96, made strong magnets' net moments 14% too large on average, and gave moments to 13 of 22 that have no magnetic order. Its competing phases and elements may have used any of our builds. Put on one zero, their energies agreed within 0.13 meV per atom in nine of ten, but about one magnetic run in fifty ended in another state."}, "notes": ["The moments are spins alone, and a site's is that within a sphere whose radius is about 0.4 of its atom's shortest bond.", "A label such as Fe1 counts that element's sites, in the structure's order.", "Moments that are too large can reverse the polarisation's sign, as they do in iron.", "r²SCAN puts the magnetic metals Cr, Fe and Co too low in energy beside many of their compounds, so one that has been made can seem unstable, most of all where that element is among its competing phases.", "In our tests r²SCAN made most magnetic metals' net moments too large, a few by over half. A weak moment can be several times too large, and even a large one may not be real."], "caution": "Some of these results are doubtful; see the notes after them.", "structure": {"cell": {"a": 5.105, "b": 9.426, "c": 10.877}, "sites": [["Y", "8i", 0, 0, 0.3504], ["Fe", "4a", 0, 0, 0], ["Fe", "8e", 0.25, 0.25, 0], ["Fe", "8f", 0.25, 0.25, 0.25], ["B", "16m", 0, 0.1577, 0.1356]], "relaxed_in": "r²SCAN", "starting_structure": "a calculated one from the Open Quantum Materials Database"}, "values": {"magnetic_order": "ferrimagnetic", "kind_of_order_is_decided_in_this_method": false, "net_moment_μB_per_formula_unit": 5.03, "magnetisation_T": 0.45, "site_moments_μB": {"Y": -0.08, "Fe1": 2.23, "Fe2": 2.3, "Fe3": -0.65}, "spin_polarisation_at_fermi_level_percent": -12, "list_of_orders": [{"order": "parallel spins on Fe1 and Fe2 with Fe3 opposed", "energy_meV_per_magnetic_atom": 0}, {"order": "spins opposed in none of the Fe2–Fe2 pairs at 2.55 Å, none of the Fe1–Fe2 pairs at 2.68 Å and all of the Fe2–Fe2 pairs at 5.44 Å", "energy_meV_per_magnetic_atom": 3.8}, {"order": "spins opposed in none of the Fe2–Fe2 pairs at 2.55 Å, half of the Fe1–Fe2 pairs at 2.68 Å and none of the Fe2–Fe2 pairs at 5.44 Å", "energy_meV_per_magnetic_atom": 58}, {"order": "spins opposed in all of the Fe2–Fe2 pairs at 2.55 Å, half of the Fe1–Fe2 pairs at 2.68 Å and all of the Fe2–Fe2 pairs at 5.44 Å", "energy_meV_per_magnetic_atom": 78}]}, "ground_state": {"method": "r²SCAN", "program": "dft", "energy_above_hull_meV_per_atom": 55}, "notes_on_the_results": {"notes": ["By their coarse meshes of k-points, the list's energies can be several meV off.", "The polarisation is averaged over about 0.1 eV, and is negative since it favours the minority spin.", "The magnetic order is undecided, since the lowest states are too close to rank with confidence. One of them has opposed spins and no net moment, and the values are for another. Spins are parallel out to 2.68 Å, and opposed in all of the Fe2–Fe3 pairs at 2.72 Å and in all at 3.73 Å.", "This is the lowest state found from 19 collinear starts. The list's distances and energies, per Fe, are from rougher runs with fewer k-points, on the structure relaxed from parallel spins. With the two compared states relaxed and with the full k-points, the best other state whose large spins aren't parallel lies 3.8 meV per Fe higher. The list leaves out further states, from +65 up."]}}